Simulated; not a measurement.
{"formula": "C26H26N2S4", "space_group": "P1", "property": "relaxed structure and formation energy", "method": {"name": "r²SCAN+rVV10", "program": "dft", "known_error": "On molecular and organic crystals with hydrogen in our tests, none with a Hubbard U, it put 14 formation energies 0.1 eV per atom below their measured enthalpies, and made volumes 5% too small, on average. Its competing phases and elements may have used any of our builds. Put on one zero, their energies agreed within 0.13 meV per atom in nine of ten, but about one magnetic run in fifty ended in another state."}, "notes": ["The hull is built from a list of measured and predicted phases of these elements, in the same method. Most of those were relaxed by a learned potential and then loosely by DFT, which in a few left the potential's cell as it was.", "The formation energy leaves out zero-point energy, which matters with so much hydrogen.", "The cohesive energy is relative to free atoms, and not to free molecules.", "An organic compound can lie far above the hull and still keep, since its bonds change only over high barriers.", "The groups are judged by their atoms' distances, and leave out bonds to metals.", "A label such as C1 counts that element's sites, in the structure's order.", "The formation energy is relative to graphite, H₂ molecules, N₂ molecules and orthorhombic S₈.", "Our list of phases has no other structure of this formula, so none was compared."], "caution": "Some of these results are doubtful; see the notes after them.", "structure": {"cell": {"a": 5.881, "b": 6.525, "c": 15.537, "alpha": 88.49, "beta": 82.75, "gamma": 77.51}, "sites": [["C", "1a", 0, 0, 0], ["C", "1a", 0.0045, 0.7056, 0.2767], ["C", "1a", 0.0383, 0.4547, 0.1305], ["C", "1a", 0.2032, 0.6773, 0.2152], ["C", "1a", 0.2166, 0.6458, 0.7403], ["C", "1a", 0.2168, 0.9613, 0.4585], ["C", "1a", 0.2202, 0.5522, 0.1428], ["C", "1a", 0.2649, 0.4424, 0.7191], ["C", "1a", 0.2906, 0.5985, 0.4197], ["C", "1a", 0.3782, 0.6898, 0.8005], ["C", "1a", 0.4088, 0.8358, 0.5044], ["C", "1a", 0.4512, 0.6332, 0.4824], ["C", "1a", 0.4621, 0.324, 0.7648], ["C", "1a", 0.5488, 0.2207, 0.9822], ["C", "1a", 0.5867, 0.078, 0.0496], ["C", "1a", 0.7027, 0.4443, 0.8631], ["C", "1a", 0.7268, 0.635, 0.9134], ["C", "1a", 0.7366, 0.2592, 0.9246], ["C", "1a", 0.7469, 0.6561, 0.5866], ["C", "1a", 0.8128, 0.9694, 0.0596], ["C", "1a", 0.8219, 0.6098, 0.2635], ["C", "1a", 0.8382, 0.4851, 0.1907], ["C", "1a", 0.9017, 0.0744, 0.3279], ["C", "1a", 0.9263, 0.6156, 0.6355], ["C", "1a", 0.9619, 0.1443, 0.933], ["C", "1a", 0.9818, 0.8461, 0.3546], ["H", "1a", 0.0505, 0.3559, 0.0744], ["H", "1a", 0.0516, 1.0014, 0.5031], ["H", "1a", 0.1089, 0.1744, 0.8884], ["H", "1a", 0.1764, 0.913, 0.0067], ["H", "1a", 0.1468, 0.5292, 0.4524], ["H", "1a", 0.2554, 0.1083, 0.4312], ["H", "1a", 0.2893, 0.7919, 0.8548], ["H", "1a", 0.3451, 0.7528, 0.2253], ["H", "1a", 0.3763, 0.5301, 0.0958], ["H", "1a", 0.3773, 0.4951, 0.3653], ["H", "1a", 0.3739, 0.3088, 0.9743], ["H", "1a", 0.4302, 0.1771, 0.7949], ["H", "1a", 0.4393, 0.0534, 0.0953], ["H", "1a", 0.512, 0.7659, 0.7646], ["H", "1a", 0.5883, 0.669, 0.9682], ["H", "1a", 0.6261, 0.2826, 0.7196], ["H", "1a", 0.7212, 0.7752, 0.8732], ["H", "1a", 0.6661, 0.6347, 0.3108], ["H", "1a", 0.6963, 0.4091, 0.1814], ["H", "1a", 0.7402, 0.0926, 0.298], ["H", "1a", 0.8457, 0.4145, 0.8088], ["H", "1a", 0.8947, 0.6005, 0.9395], ["H", "1a", 0.8429, 0.8597, 0.1125], ["H", "1a", 0.8458, 0.8054, 0.4038], ["H", "1a", 0.8678, 0.1814, 0.3832], ["H", "1a", 1.0346, 0.1206, 0.2803], ["N", "1a", 0.2063, 0.8144, 0.3892], ["N", "1a", 0.4749, 0.4772, 0.8311], ["S", "1a", 0.1048, 0.3623, 0.6446], ["S", "1a", 0.5751, 0.9123, 0.5772], ["S", "1a", 0.6718, 0.4593, 0.5271], ["S", "1a", 0.9964, 0.8161, 0.6945]], "relaxed_in": "r²SCAN+rVV10", "before_relaxation": {"source": "a measured one from the Crystallography Open Database", "space_group": "P1", "cell": {"a": 5.995, "b": 6.588, "c": 15.83, "alpha": 86.69, "beta": 83.08, "gamma": 76.01}, "sites": [["C", "1a", 0, 0, 0], ["C", "1a", 0.0029, 0.676, 0.2821], ["C", "1a", 0.041, 0.4393, 0.1374], ["C", "1a", 0.1985, 0.6511, 0.2228], ["C", "1a", 0.2034, 0.6364, 0.7383], ["C", "1a", 0.2079, 0.9288, 0.459], ["C", "1a", 0.2175, 0.5333, 0.1514], ["C", "1a", 0.2596, 0.4317, 0.7222], ["C", "1a", 0.2941, 0.5639, 0.4255], ["C", "1a", 0.3586, 0.6875, 0.7971], ["C", "1a", 0.4031, 0.805, 0.5051], ["C", "1a", 0.4521, 0.6017, 0.4863], ["C", "1a", 0.4576, 0.3194, 0.77], ["C", "1a", 0.5495, 0.2198, 0.9833], ["C", "1a", 0.5939, 0.0711, 0.0489], ["C", "1a", 0.6861, 0.4502, 0.8648], ["C", "1a", 0.6964, 0.6441, 0.9124], ["C", "1a", 0.7293, 0.2641, 0.9265], ["C", "1a", 0.7432, 0.6309, 0.5879], ["C", "1a", 0.8196, 0.9631, 0.0584], ["C", "1a", 0.8268, 0.583, 0.2672], ["C", "1a", 0.8448, 0.4658, 0.1956], ["C", "1a", 0.8818, 0.0391, 0.3342], ["C", "1a", 0.9208, 0.5947, 0.6369], ["C", "1a", 0.9546, 0.1491, 0.9352], ["C", "1a", 0.9763, 0.8088, 0.3593], ["H", "1a", 0.055, 0.3581, 0.0885], ["H", "1a", 0.0608, 0.9611, 0.497], ["H", "1a", 0.0787, 0.1738, 0.8959], ["H", "1a", 0.1541, 0.9228, 0.0048], ["H", "1a", 0.169, 0.5032, 0.4551], ["H", "1a", 0.2413, 0.0607, 0.4337], ["H", "1a", 0.2699, 0.7819, 0.8422], ["H", "1a", 0.3196, 0.7152, 0.2315], ["H", "1a", 0.3522, 0.5165, 0.1117], ["H", "1a", 0.3798, 0.471, 0.3795], ["H", "1a", 0.3945, 0.2922, 0.9771], ["H", "1a", 0.4278, 0.1896, 0.7989], ["H", "1a", 0.4696, 0.0432, 0.0874], ["H", "1a", 0.4784, 0.7521, 0.7658], ["H", "1a", 0.5691, 0.6723, 0.9583], ["H", "1a", 0.6044, 0.2849, 0.732], ["H", "1a", 0.6826, 0.765, 0.8726], ["H", "1a", 0.6917, 0.6, 0.3068], ["H", "1a", 0.7227, 0.4036, 0.1864], ["H", "1a", 0.7304, 0.0561, 0.3136], ["H", "1a", 0.811, 0.427, 0.8161], ["H", "1a", 0.8442, 0.6186, 0.9364], ["H", "1a", 0.8507, 0.8649, 0.1044], ["H", "1a", 0.8647, 0.7643, 0.4045], ["H", "1a", 0.8656, 0.1258, 0.3838], ["H", "1a", 0.989, 0.0826, 0.289], ["N", "1a", 0.2022, 0.7805, 0.3924], ["N", "1a", 0.4608, 0.4781, 0.8322], ["S", "1a", 0.1045, 0.3431, 0.6514], ["S", "1a", 0.5646, 0.8855, 0.5753], ["S", "1a", 0.6749, 0.4298, 0.5333], ["S", "1a", 0.9804, 0.8016, 0.6898]]}}, "values": {"formation_energy_eV_per_atom": 0.029, "energy_above_hull_meV_per_atom": 204, "cohesive_energy_eV_per_atom": 4.85, "band_gap_eV": 1.32, "gap_is_direct": true, "least_direct_gap_eV": 1.32, "density_g_per_cm3": 1.42, "volume_Å3_per_atom": 9.95, "magnetic_order": "none", "covalent_groups_of_non_metals_per_formula_unit": {"C26H26N2S4": 1}, "dimensions_of_bonding": 0, "is_polar": true, "nearest_neighbours_Å": {"C–H": 1.08, "C–C": 1.34, "C–N": 1.46, "C–S": 1.73}, "neighbours": {"C1, C3, C4, C7, C14, C15, C20, C21, C22 and C25": "1 H at 1.08 to 1.09 Å and 2 C at 1.39 to 1.40 Å (C–C–C 119 to 121°)", "C2 and C18": "3 C at 1.39 to 1.52 Å", "C5, C8, C11 and C12": "2 C at 1.34 to 1.50 Å (110 to 111° apart) and 1 S at 1.73 to 1.74 Å", "C6, C9, C10 and C13": "2 H at 1.09 to 1.11 Å (107 to 108° apart), 1 N at 1.47 to 1.48 Å and 1 C at 1.49 to 1.50 Å (N–C–C 101 to 102°)", "C16 and C26": "1 H at 1.10 Å, 1 N at 1.46 Å and 2 C at 1.51 to 1.53 Å", "C17 and C23": "3 H at 1.09 Å and 1 C at 1.53 Å", "C19 and C24": "1 C at 1.35 Å and 2 S at 1.76 to 1.77 Å", "H1, H2, H3, H4, H5, H6, H7, H8, H9, H10, H11, H12, H13, H14, H15, H16, H17, H18, H19, H20, H21, H22, H23, H24, H25 and H26": "1 C at 1.08 to 1.11 Å", "N1 and N2": "3 C at 1.46 to 1.48 Å", "S1, S2, S3 and S4": "2 C at 1.73 to 1.77 Å (93 to 94° apart)"}, "lowest_mixture_of_other_formulas": [{"formula": "CH4", "space_group": "I-43m", "share_of_atoms": 0.388, "formation_energy_eV_per_atom": -0.258, "structure_is_from": "the Materials Project"}, {"formula": "C", "share_of_atoms": 0.371}, {"formula": "(NH4)2S5", "space_group": "P2_1/c", "share_of_atoms": 0.194, "formation_energy_eV_per_atom": -0.3, "structure_is_from": "the Materials Project"}, {"formula": "(NH4)2S", "space_group": "Fm-3m", "share_of_atoms": 0.047, "formation_energy_eV_per_atom": -0.377, "structure_is_from": "OQMD"}], "energy_above_that_mixture_meV_per_atom": 204}, "measured": ["Measured at 120 K: a = 5.995 Å, b = 6.588 Å, c = 15.830 Å, α = 86.69°, β = 83.08° and γ = 76.01° (Yang et al., CrystEngComm, 2009; COD 7200794). The relaxed volume is 4.1% smaller. In the measured cell, the relaxed fractional coordinates put every atom but H within 0.21 Å of its measured place, and every H within 0.33 Å. A measured place of H is often rough, above all where it was found with X-rays, which hardly see H and put it too near the atom that it is bonded to."], "notes_on_the_results": {"notes": ["DFT reaches this structure both by itself and after a learned potential has taken the relaxation's first steps. No distortion of lower symmetry was looked for, except any that an order of spins or orbitals brings, so the crystal may be unstable against one.", "The strongest bonds, judged by their lengths, form separate C₂₆H₂₆N₂S₄ groups, and the shortest contact between those is H–H at 2.17 Å. Between atoms other than H it is C–C at 3.35 Å.", "No moments survive from a start with parallel spins.", "The band gap is direct, at the zone-boundary point k = (0, 0, 0.5). The conduction bands are as low at Γ, to within 0.01 eV. Here k is in the reciprocal axes of the conventional cell.", "In our tests on crystals of molecules, so narrow a gap in r²SCAN+rVV10 was typically 25 to 40% narrower than HSE06's, which may itself be too narrow."]}, "run_times": {"relaxation_and_ground_state": ["The learned potential PET-MAD, first guess at the structure, which DFT may not use (58 atoms): 45 s on 4 vCPUs (Intel Xeon).", "r²SCAN+rVV10 single point, 2 runs (58 atoms, spin-polarised): 19 s (18 k-points) and 23 s (16 k-points) on 16 vCPUs.", "r²SCAN+rVV10 relaxation, 4 runs (58 atoms): from 16 s (24 k-points, 2 steps) to 48 s (72 k-points, 2 steps) on 16 vCPUs (AMD EPYC), summing to 2.0 min.", "r²SCAN+rVV10 single point with band energies, 2 runs (58 atoms, 24 k-points): 17 s (bands at 14 k-points) and 23 s (bands at 52 k-points) on 16 vCPUs (AMD EPYC).", "Together these used 58 vCPU-minutes."]}}